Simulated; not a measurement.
{"formula": "AcV3O9", "space_group": "C222_1", "property": "relaxed structure and formation energy", "method": {"name": "r²SCAN", "program": "dft", "known_error": "On oxides and halides in our tests, it missed measured formation enthalpies by 0.07 eV per atom and volumes by 1% on average."}, "notes": ["A learned potential took the relaxation's first steps, and DFT finished it. No distortion of lower symmetry was looked for, except any that an order of spins or orbitals brings, so the crystal may be unstable against one.", "The values with spin–orbit coupling rest on a further run, with no atom moved. All the others leave it out.", "The hull is built from a list of measured and predicted phases of these elements, in the same method. Most of those were relaxed by a learned potential and then loosely by DFT, which in a few left the potential's cell as it was.", "In our tests the cohesive energies of 22 transition metals missed by 0.4 eV per atom on average, and a compound carries its elements' errors in proportion.", "A label such as V1 counts that element's sites, in the structure's order.", "The formation energy is relative to fcc Ac, bcc V and O₂ molecules.", "Our list of phases has no other structure of this formula, so none was compared.", "Actinium has no stable isotope, so this crystal is radioactive.", "In our tests on thirteen oxides of pentavalent V, the gap in r²SCAN was from 13% narrower than the measured one to 30% wider, and more often wider."], "values": {"formation_energy_eV_per_atom": -2.839, "energy_above_hull_meV_per_atom": 14, "cohesive_energy_eV_per_atom": 6.16, "band_gap_eV": 3.1, "gap_is_direct": false, "least_direct_gap_eV": 3.17, "density_g_per_cm3": 3.91, "volume_Å3_per_atom": 17.13, "magnetic_order": "none", "formation_energy_with_spin_orbit_eV_per_atom": -2.838, "band_gap_with_spin_orbit_eV": 3.09, "least_direct_gap_with_spin_orbit_eV": 3.16, "dimensions_of_bonding": 3, "is_polar": false, "nearest_neighbours_Å": {"V–O": 1.64, "Ac–O": 2.55}, "neighbours": {"Ac": "8 O (4 at 2.55, 2 at 2.65 and 2 at 2.75 Å)", "V1 and V2": "4 O at 1.64 to 1.79 Å [VO₄ tetrahedron, angles 102 to 116°]", "O1 and O4": "2 V at 1.75 to 1.79 Å (135 to 148° apart)", "O2 and O5": "1 V at 1.64 to 1.65 Å and 1 Ac at 2.55 Å", "O3": "1 V at 1.67 Å and 2 Ac at 2.65 and 2.75 Å"}, "shortest_distances_of_other_pairs_Å": {"V–V": 3.27, "Ac–V": 3.4}, "lowest_mixture_of_other_formulas": [{"formula": "V2O5", "space_group": "P4/n", "share_of_atoms": 0.538, "formation_energy_eV_per_atom": -2.478, "structure_is_from": "our own calculations"}, {"formula": "AcVO4", "space_group": "I4_1/amd", "share_of_atoms": 0.462, "formation_energy_eV_per_atom": -3.292, "structure_is_by_analogy": true}], "energy_above_that_mixture_meV_per_atom": 14}, "structure": {"cell": {"a": 9.237, "b": 12.195, "c": 7.906}, "sites": [["Ac", "4a", 0.1199, 0, 0], ["V", "4a", 0.7514, 0, 0], ["V", "8c", 0.0123, 0.3226, 0.4635], ["O", "4b", 0, 0.3625, 0.25], ["O", "8c", 0.0023, 0.1888, 0.0181], ["O", "8c", 0.1403, 0.0205, 0.6667], ["O", "8c", 0.1411, 0.3888, 0.9441], ["O", "8c", 0.1667, 0.3698, 0.5395]], "relaxed_in": "r²SCAN", "before_relaxation": {"source": "a calculated one from the Alexandria database", "space_group": "C222_1", "cell": {"a": 9.336, "b": 12.457, "c": 8.042}, "sites": [["Ac", "4a", 0.1194, 0, 0], ["V", "4a", 0.7519, 0, 0], ["V", "8c", 0.0139, 0.3188, 0.4667], ["O", "4b", 0, 0.3476, 0.25], ["O", "8c", 0.0024, 0.1862, 0.0011], ["O", "8c", 0.1391, 0.0157, 0.6687], ["O", "8c", 0.1399, 0.3889, 0.9484], ["O", "8c", 0.1703, 0.3707, 0.5354]]}}, "notes_on_the_results": {"notes": ["Through its 8 O, Ac shares edges with 2 Ac and 1 V, and corners with 6 V. Through its 4 O, V1 shares an edge with 1 Ac, and corners with 2 Ac and 2 V (V–O–V 135°). Through its 4 O, V2 shares corners with 2 Ac and 2 V (V–O–V 135 to 148°).", "The V₂O₅ in the mixture lies 12 meV per atom below a measured form, which is in space group Pmmn (COD 2020756).", "No moments survive from a start with parallel spins.", "The band gap is indirect, from Γ to a point near k = (0.47, 0, 0). The least direct gap lies at a point near k = (0.17, 0, 0). Here k is in the reciprocal axes of the conventional cell."]}, "run_times": {"relaxation_and_ground_state": ["The learned potential PET-OMat, first guess at the structure, which DFT may not use (26 atoms): 10 s on 4 vCPUs (Intel Xeon).", "r²SCAN single point, 2 runs (26 atoms): 28 s (16 k-points) and 2.9 min (3×3×3 k-mesh, spin-polarised) on 4 vCPUs (Intel Xeon).", "r²SCAN single point (26 atoms, 105 k-points): 17 s on 16 vCPUs (AMD EPYC).", "r²SCAN relaxation (26 atoms, 3×3×3 k-mesh, 11 steps): 95 s on 16 vCPUs (Intel Xeon).", "r²SCAN single point with band energies, 2 runs (26 atoms, 3×3×3 k-mesh): 46 s (bands at 31 k-points) and 66 s (bands at 57 k-points) on 16 vCPUs (Intel Xeon).", "r²SCAN+SOC single point with band energies (26 atoms, 16 k-points, bands at 12 k-points): 2.3 min on 16 vCPUs (Intel Xeon).", "Together these used 1.8 vCPU-hours."]}}